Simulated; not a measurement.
{"formula": "CdZn(SeCN)4", "space_group": "I-4", "property": "Bader charges", "method": {"name": "r²SCAN, with Bader's analysis of the density", "program": "our DFT code", "known_error": "In our tests on over 100 crystals, our DFT code's and VASP's mean charges of an element differed by 0.01 e in the median, and by about 0.3 e at most, in perchlorates, where our DFT code's match a calculation with all the electrons."}, "notes": ["A Bader charge is not an oxidation state: in a salt it's usually smaller, and in an alloy it also counts how the atoms share the space.", "Our own script averages the atoms' charges, and gives any maximum of the density on a bond between two like atoms of a non-metal or metalloid to those atoms.", "The remaining notes are on the crystal's structure and ground state.", "The gap in r²SCAN is typically 20 to 30% too narrow, by our tests."], "values": {"mean_charges_e": {"Cd": 0.83, "Zn": 1.4, "C": 0.8, "N": -1.42, "Se": 0.06}, "mean_basin_volumes_Å3": {"Cd": 21.3, "Zn": 11.4, "C": 11.9, "N": 21.0, "Se": 35.5}}, "structure": {"cell": {"a": 11.307, "c": 4.833}, "sites": [["Cd", "2a", 0, 0, 0], ["Zn", "2c", 0, 0.5, 0.25], ["C", "8g", 0.0686, 0.283, 0.8901], ["N", "8g", 0.0408, 0.365, 0.0195], ["Se", "8g", 0.1151, 0.1587, 0.6856]], "relaxed_in": "r²SCAN", "starting_structure": "a measured one from the Crystallography Open Database"}, "ground_state": {"method": "r²SCAN", "program": "our DFT code", "energy_above_hull_meV_per_atom": 346, "magnetic_order": "none"}, "run_times": {"this_property": ["Our DFT code, r²SCAN single point with Bader charges (14 atoms, 160 k-points): 31 s on 4 vCPUs (AMD EPYC)."]}}